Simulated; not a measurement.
{"formula": "UFe2Si2", "space_group": "I4/mmm", "property": "magnetic ground state among collinear orders", "method": {"name": "r²SCAN", "program": "dft", "known_error": "On compounds of Ce, Yb and the actinides in our tests, it told rightly whether a magnet has a net moment or is an antiferromagnet in 29 of 41, and gave moments to 30 of 43 that have no magnetic order."}, "notes": ["The moments are spins alone, and a site's is that within a sphere whose radius is about 0.4 of its atom's shortest bond.", "The values with spin–orbit coupling rest on a further run, with no atom moved and the spins started along c. All the others leave it out.", "Moments that are too large can reverse the polarisation's sign, as they do in iron.", "A partly filled 5f shell has several states in r²SCAN, and a calculation can end in one that is up to 0.1 eV per atom above the lowest, with another gap and another ranking of the magnetic orders. In our tests, r²SCAN's volumes for metals with moments on uranium ran from 4% too small to 7% too large.", "The moments on uranium are the spins alone, without the orbital moment, which opposes the spin and is usually as large or larger. The real moments on uranium, and their order, may be quite different, and in many such metals they vanish.", "In our tests r²SCAN made most magnetic metals' net moments too large, a few by over half. A weak moment can be several times too large, and even a large one may not be real.", "DFT can miss strong correlation in the 5f bands of uranium, so the real states at the Fermi level may be quite different."], "caution": "Some of these results are doubtful; see the notes after them.", "structure": {"cell": {"a": 3.963, "c": 9.95}, "sites": [["U", "2a", 0, 0, 0], ["Fe", "4d", 0, 0.5, 0.25], ["Si", "4e", 0, 0, 0.3818]], "relaxed_in": "r²SCAN", "starting_structure": "a calculated one from the Materials Project"}, "values": {"magnetic_order": "ferrimagnetic", "kind_of_order_is_decided_in_this_method": true, "net_moment_μB_per_formula_unit": 2.17, "magnetisation_T": 0.32, "site_moments_μB": {"U": -2.26, "Fe": 2.53, "Si": -0.03}, "spin_polarisation_at_fermi_level_percent": -21, "with_spin_orbit": {"sizes_of_spin_moments_μB": {"U": 2.09, "Fe": 2.5}, "net_spin_moment_μB_per_formula_unit": 2.29}, "without_it_on_the_same_k_points": {"sizes_of_spin_moments_μB": {"U": 2.26, "Fe": 2.52}, "net_spin_moment_μB_per_formula_unit": 2.15}, "list_of_orders": [{"order": "the ground state's order (spins opposed in none of the Fe–Fe pairs at 2.80 Å, all of the Fe–U pairs at 3.18 Å and none of the Fe–Fe pairs at 4.97 Å)", "energy_meV_per_magnetic_atom": -151}, {"order": "spins opposed in half of the Fe–Fe pairs at 2.80 Å, half of the Fe–U pairs at 3.18 Å and none of the Fe–Fe pairs at 4.97 Å", "energy_meV_per_magnetic_atom": -80}, {"order": "spins opposed in none of the Fe–Fe pairs at 2.80 Å, half of the Fe–U pairs at 3.18 Å and all of the Fe–Fe pairs at 4.97 Å", "energy_meV_per_magnetic_atom": -54}, {"order": "spins opposed in all of the Fe–Fe pairs at 2.80 Å, half of the Fe–U pairs at 3.18 Å and none of the Fe–Fe pairs at 4.97 Å", "energy_meV_per_magnetic_atom": -33}, {"order": "parallel spins", "energy_meV_per_magnetic_atom": 0}]}, "measured": ["Measurements find no magnetic order (a Pauli paramagnet; quoted by Szlawska et al., Scientific Reports, 2023)."], "ground_state": {"method": "r²SCAN", "program": "dft", "energy_above_hull_meV_per_atom": 0}, "notes_on_the_results": {"notes": ["By their coarse meshes of k-points, the list's energies can be several meV off.", "The polarisation is averaged over about 0.1 eV, and is negative since it favours the minority spin.", "Spins are parallel out to 2.80 Å, and opposed in all of the Fe–U pairs at 3.18 Å and in none of the Fe–Fe pairs at 3.96 Å.", "This is the lowest state found from 23 collinear starts. The list's distances and energies, per U or Fe atom, are from rougher runs with fewer k-points, on one structure close to the final one. With the two compared states relaxed and with the full k-points, this state lies 5.2 meV per U or Fe atom below the state whose large U spins are parallel. The list leaves out further states, from −24 up."]}}